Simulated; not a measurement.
{"material": "amorphous Al₆₁Zr₃₉ oxide", "family": "amorphous high-κ oxides", "design": {"base": "Al", "second": "Zr", "second_percent": 39, "third": null, "third_percent": 0, "fourth": null, "fourth_percent": 0, "nitrogen": 0}, "nominal_atomic_percent": {"Al": 22.63, "O": 62.89, "Zr": 14.47}, "method": "One cell of this glass, which learned potentials quenched from the melt and DFT then relaxed. One cell's values scatter about the glass's. Springs kept the hot anions from pairing. So fast a quench leaves more disorder than a real glass has, and the composition may really crystallise or unmix. VASP then calculated the cells in r²SCAN+rVV10 at one k-point, without spin. A cell counts as relaxed if no force is over 0.15 eV/Å. A learned potential proposes how the ions follow a strain or a field, and directions in which it slides are pinned. That can leave one cell's modulus a fifth too high. The moduli are Voigt's averages, an upper bound. Neighbours are counted within 1.32 times the cation's usual distance to its three nearest anions, and their means are over the cations. The mean bond length averages each kind of bond's median. The formation energy is from the elements' crystals and molecules, whose runs had their own cutoff and k-meshes, with no correction. The electrons' responses are plain r²SCAN's. The spectrum is of independent electrons on a finer mesh, with the empty bands raised by HSE06's shift. Tauc's line is fitted where α is 30,000 to 200,000 per cm, and no gap is given where it ends well below the cells' lowest transitions. The index is at 633 nm, from ε∞ in a finite field, with that spectrum's dispersion.", "check_against_measurements": {"summary": "Against measurements on dense films and bulk glasses of oxides and oxynitrides, this method's mean error, and its root-mean-square error in a change, were: density 1% low and 5% (45 cases); Young's modulus 18% low and 21% (29 cases); index 1% high and 3% (34 cases); dielectric constant κ 3% low and 37% (76 cases); Tauc gap 13% low and 23% (31 cases, and 1 with no value). Over amorphous materials of all sorts, they were 1% high and 2% for 50 bond lengths, and 1% high and 13% for 53 coordination numbers. No formation energy or thermal conductivity was compared.", "properties": {"density": {"bar": "met", "least_change_taken_as_resolved": "12%"}, "Young's modulus": {"bar": "missed, with an error in a change of 21% (23% among films), against a bar of 11% and 64% for predicting no change", "least_change_taken_as_resolved": "26%"}, "refractive index": {"bar": "missed, with an error in a change of 4.1% among films, against a bar of 3.5% and 19% for predicting no change", "least_change_taken_as_resolved": "7%"}, "dielectric constant κ": {"bar": "missed, with an error in a change of 37% (45% among films), against a bar of 15% and 90% for predicting no change", "least_change_taken_as_resolved": "57%"}, "Tauc gap": {"bar": "missed, with an error in a change of 23%, against a bar of 9% and 39% for predicting no change", "least_change_taken_as_resolved": "26%"}, "mean bond length": {"bar": "missed, with an error in a change of 2.7% among films, against a bar of 2% and 22% for predicting no change", "least_change_taken_as_resolved": "4%"}, "mean coordination number": {"bar": "missed, with an error in a change of 13% (15% among films), against a bar of 10% and 69% for predicting no change", "least_change_taken_as_resolved": "17%"}}}, "known_limit": "In the comparison with measurements, five of nine films with much La or Zr had a calculated κ of 1.6 to 1.8 times the measured one, though two of LaLuO₃ had a third too little. So a rise in κ that comes from adding either may not be real.", "atoms_in_the_cell": {"Al": 22, "O": 61, "Zr": 14}, "density_g_per_cm3": 4.208, "youngs_modulus_gpa": 135.629, "mean_coordination": 5.167, "mean_bond_length_angstrom": 1.957, "formation_energy_ev_per_atom": -3.394, "static_dielectric_constant": 15.502, "refractive_index": 1.911, "tauc_gap_ev": 5.39, "bulk_modulus_gpa": 104.79, "shear_modulus_gpa": 52.803, "electronic_dielectric_constant": 3.562, "hse06_gap_between_levels_at_gamma_ev": 5.227, "failures": [], "structure_from_the_learned_potential": {"cubic_cell_side_angstrom": 10.416, "positions_angstrom": {"Al": [[0.836, 5.609, 2.524], [1.479, 9.419, 9.749], [4.896, 6.567, 8.626], [10.362, 8.366, 7.617], [2.724, 4.675, 9.125], [4.767, 0.585, 2.526], [6.219, 6.098, 4.536], [2.105, 1.664, 9.436], [7.796, 9.584, 8.984], [7.456, 0.86, 1.285], [2.566, 7.099, 0.697], [9.201, 7.535, 3.844], [7.508, 0.775, 4.447], [7.428, 8.055, 1.171], [1.378, 7.133, 5.241], [4.604, 4.193, 6.573], [0.097, 5.21, 7.053], [9.746, 1.287, 7.78], [3.495, 5.25, 4.071], [0.227, 3.754, 9.714], [10.045, 7.878, 0.54], [4.696, 8.44, 2.445]], "O": [[8.82, 5.044, 7.559], [5.593, 7.53, 5.413], [2.327, 4.78, 2.879], [0.595, 7.991, 9.199], [0.419, 2.117, 8.942], [0.953, 9.719, 3.316], [1.757, 1.314, 0.731], [9.407, 2.425, 6.462], [4.344, 4.064, 1.152], [8.275, 3.455, 4.048], [3.654, 7.082, 2.06], [1.579, 4.0, 0.379], [9.293, 0.878, 4.186], [0.893, 6.751, 1.152], [0.438, 6.903, 6.725], [0.121, 9.629, 0.483], [1.05, 4.738, 8.442], [3.855, 1.805, 3.493], [5.852, 4.916, 9.705], [4.939, 9.699, 1.228], [6.267, 9.374, 8.116], [3.465, 3.932, 5.242], [7.887, 6.663, 4.681], [9.359, 8.629, 5.253], [5.57, 7.509, 10.183], [8.65, 8.397, 7.961], [6.768, 3.0, 7.963], [1.388, 1.54, 5.551], [9.02, 1.61, 1.6], [2.815, 8.699, 0.144], [3.254, 2.963, 9.214], [8.187, 0.757, 8.387], [6.242, 7.596, 2.38], [3.942, 5.209, 7.807], [1.117, 2.257, 3.019], [8.466, 7.252, 10.302], [4.292, 1.665, 1.1], [10.042, 4.399, 2.563], [6.596, 6.621, 7.85], [1.865, 8.798, 5.7], [7.071, 9.956, 5.685], [9.06, 4.203, 10.249], [5.252, 0.935, 9.181], [4.31, 0.13, 6.262], [8.966, 8.068, 2.167], [2.552, 0.084, 8.864], [0.114, 10.144, 7.328], [7.234, 5.322, 1.438], [3.035, 6.666, 5.006], [0.454, 4.54, 5.499], [6.875, 2.447, 0.779], [5.122, 5.397, 3.389], [7.547, 9.724, 0.358], [4.542, 2.474, 6.93], [6.751, 1.955, 5.513], [0.395, 6.772, 3.822], [4.295, 9.526, 3.733], [4.052, 8.059, 7.896], [6.632, 0.643, 2.873], [3.406, 6.053, 10.015], [6.076, 4.818, 5.793]], "Zr": [[6.097, 0.982, 7.24], [7.4, 8.094, 6.347], [10.256, 2.996, 4.465], [8.3, 3.731, 1.87], [0.322, 0.63, 2.018], [5.247, 5.83, 1.231], [0.381, 10.188, 5.146], [3.362, 1.815, 5.402], [5.252, 2.814, 10.051], [7.72, 5.597, 9.275], [7.68, 3.61, 6.32], [2.744, 2.896, 1.794], [3.934, 8.611, 5.829], [4.549, 9.442, 9.556]]}}, "structure_relaxed_by_dft": {"cubic_cell_side_angstrom": 10.395, "positions_angstrom": {"Al": [[0.831, 5.589, 2.508], [1.488, 9.411, 9.744], [4.912, 6.517, 8.652], [10.366, 8.358, 7.606], [2.704, 4.69, 9.152], [4.759, 0.594, 2.524], [6.196, 6.094, 4.515], [2.105, 1.662, 9.382], [7.793, 9.575, 8.956], [7.427, 0.852, 1.258], [2.565, 7.11, 0.72], [9.154, 7.508, 3.813], [7.489, 0.775, 4.431], [7.327, 7.982, 1.104], [1.36, 7.11, 5.216], [4.576, 4.174, 6.59], [0.101, 5.203, 7.029], [9.725, 1.305, 7.748], [3.47, 5.209, 4.086], [0.233, 3.763, 9.694], [10.004, 7.858, 0.55], [4.699, 8.421, 2.507]], "O": [[8.805, 5.029, 7.516], [5.571, 7.523, 5.395], [2.32, 4.761, 2.874], [0.626, 7.979, 9.179], [0.426, 2.139, 8.896], [0.963, 9.695, 3.3], [1.729, 1.323, 0.694], [9.375, 2.421, 6.422], [4.345, 4.032, 1.139], [8.252, 3.483, 4.054], [3.65, 7.08, 2.084], [1.598, 4.044, 0.36], [9.271, 0.881, 4.15], [0.895, 6.746, 1.152], [0.417, 6.896, 6.699], [0.112, 9.607, 0.482], [1.048, 4.751, 8.422], [3.858, 1.835, 3.472], [5.814, 4.934, 9.665], [4.97, 9.651, 1.262], [6.27, 9.352, 8.089], [3.438, 3.901, 5.258], [7.871, 6.619, 4.685], [9.323, 8.607, 5.218], [5.678, 7.494, 10.242], [8.651, 8.395, 7.941], [6.747, 3.025, 7.946], [1.378, 1.542, 5.508], [8.989, 1.609, 1.575], [2.827, 8.709, 0.175], [3.247, 2.968, 9.204], [8.17, 0.769, 8.355], [6.232, 7.554, 2.446], [3.916, 5.201, 7.815], [1.124, 2.24, 2.994], [8.465, 7.209, 10.251], [4.273, 1.627, 1.074], [10.029, 4.364, 2.546], [6.59, 6.612, 7.838], [1.849, 8.772, 5.699], [7.065, 9.944, 5.671], [9.044, 4.19, 10.232], [5.26, 0.928, 9.167], [4.307, 0.118, 6.274], [8.906, 8.023, 2.134], [2.56, 0.08, 8.835], [0.114, 10.138, 7.298], [7.22, 5.319, 1.421], [3.023, 6.637, 5.012], [0.497, 4.532, 5.482], [6.85, 2.448, 0.759], [5.093, 5.348, 3.399], [7.527, 9.695, 0.339], [4.523, 2.456, 6.941], [6.709, 1.963, 5.479], [0.375, 6.752, 3.8], [4.271, 9.54, 3.756], [4.075, 8.026, 7.944], [6.623, 0.665, 2.859], [3.443, 6.071, 10.029], [6.027, 4.82, 5.79]], "Zr": [[6.09, 0.978, 7.22], [7.392, 8.075, 6.338], [10.259, 3.0, 4.446], [8.269, 3.715, 1.867], [0.307, 0.627, 2.008], [5.222, 5.802, 1.264], [0.364, 10.16, 5.125], [3.364, 1.789, 5.387], [5.251, 2.821, 9.99], [7.708, 5.568, 9.241], [7.651, 3.624, 6.268], [2.747, 2.868, 1.773], [3.915, 8.579, 5.883], [4.568, 9.431, 9.573]]}}, "run_times": ["melt and quench on the learned potential PET-MAD-S 1.6 (with VASP's single points, to correct its pressure), 6 runs (97 atoms): 4,311 to 9,813 s each on 4 vCPUs (AMD EPYC).", "r²SCAN+rVV10 relaxation in VASP, 6 runs (97 atoms): 340 to 536 s each on 16 vCPUs (AMD EPYC).", "r²SCAN response to a field in VASP, 4 runs (97 atoms): 771 to 1,026 s each on 16 vCPUs (AMD EPYC, Intel Xeon).", "r²SCAN+rVV10 force constants in VASP, 4 runs (97 atoms): 388 to 682 s each on 16 vCPUs (AMD EPYC).", "r²SCAN+rVV10 elastic constants in VASP, 6 runs (97 atoms): 568 to 917 s each on 16 vCPUs (AMD EPYC, Intel Xeon).", "HSE06 levels in VASP, 4 runs (97 atoms): 134 to 235 s each on 16 vCPUs (AMD EPYC, Intel Xeon).", "r²SCAN optical spectrum in VASP, 4 runs (97 atoms): 372 to 843 s each on 16 vCPUs (AMD EPYC, Intel Xeon)."]}